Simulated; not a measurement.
{"formula": "AgCuPd2F8", "space_group": "P-1", "property": "magnetic moments under pressure", "method": {"name": "r²SCAN, from cells of slightly less and more volume with the shape and atoms relaxed, at 0 K", "program": "dft", "known_error": "In our tests of r²SCAN on three strongly magnetic metals, the net moment's fall with pressure was within 12% of the measured one in two of them, but three times too small in YFe₂, and in 29 crystals whose d ln m/d ln V was 1 or more, another meta-GGA found no magnetic order in half, and typically differed by a factor of two in the rest."}, "notes": ["The remaining notes are on the crystal's structure and ground state.", "Without a U, r²SCAN can turn an insulating oxide or halide with moments into a metal.", "r²SCAN can give a metal moments that are too large, or that the real one lacks, and can choose the wrong order."], "structure": {"cell": {"a": 4.73, "b": 7.054, "c": 9.58, "alpha": 86.97, "beta": 87.32, "gamma": 89.42}, "sites": [["Ag", "2i", 0.0195, 0.4991, 0.2136], ["Cu", "2i", 0.0261, 0.9902, 0.2697], ["Pd", "2i", 0.4726, 0.7887, 0.9671], ["Pd", "2i", 0.498, 0.2538, 0.4982], ["F", "2i", 0.194, 0.2255, 0.651], ["F", "2i", 0.2048, 0.9798, 0.8855], ["F", "2i", 0.21, 0.7384, 0.6521], ["F", "2i", 0.2526, 0.7773, 0.1463], ["F", "2i", 0.2654, 0.4045, 0.9626], ["F", "2i", 0.2766, 0.1944, 0.2049], ["F", "2i", 0.2831, 0.968, 0.4206], ["F", "2i", 0.3059, 0.4771, 0.4109]], "relaxed_in": "r²SCAN", "starting_structure": "a calculated one from the Alexandria database"}, "values": {"log_moment_slope_with_log_volume": 0.09, "hydrostatic_bulk_modulus_GPa": 46.3}, "ground_state": {"method": "r²SCAN", "program": "dft", "energy_above_hull_meV_per_atom": 63, "magnetic_order": "ferromagnetic"}, "notes_on_the_results": {"notes": ["With 2% less and more volume (steps of 0.02 in ln V), and the shape and atoms relaxed, in the same magnetic order, the pressure changes by +1.08 and −0.77 GPa, which is a bulk modulus of 46.3 GPa. Each 1% of volume changes a by 0.37%, b by 0.43% and c by 0.26%, and the angles too.", "The integral of the spin density's size, which is 0.18 μB per atom, changes by −0.16% when squeezed and by +0.18% when stretched, so d ln m/d ln V is 0.09. The net moment doesn't change.", "The remaining notes are on the crystal's structure and ground state.", "The crystal's relaxation began in space group C2/m with 12 atoms in the primitive cell, and didn't keep that symmetry."]}, "run_times": {"this_property": ["r²SCAN relaxation in a fixed cell, 11 runs (48 atoms, 144 k-points, spin-polarised): from 7.4 min (4 steps) to 21 min (6 steps) on 16 vCPUs, summing to 2.6 h."]}}